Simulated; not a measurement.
{"formula": "CdIn4P4Se", "space_group": "R3m", "property": "self-trapping of a carrier as a small polaron", "of": {"carrier": "electron"}, "method": {"name": "r²SCAN+rVV10 supercell at one k-point, searched from several distortions in PBEsol, with the carrier's self-interaction avoided by taking its energy from an orbital of the distorted, neutral cell and its forces from a run with a twentieth of it", "program": "VASP 6.6.1, with our DFT code for the permittivities", "known_error": "In 34 cases in oxides and halides, of which only three were free holes, it agreed with measurement on whether a carrier traps itself."}, "notes": ["A starting distortion around a single atom was calculated for In, and for no other element. A lower state may have been missed, since the starting structures covered three of the four sites of In.", "Only a few of the crystal's bonds and sites were distorted, so a trap elsewhere isn't ruled out."], "caution": "The crystal's structure or ground state is in some doubt; see the notes after the results.", "values": {"trapping_energy_eV": 0.0}, "structure": {"cell": {"a": 4.178, "c": 51.618}, "sites": [["Cd", "3a", 0, 0, 0], ["In", "3a", 0, 0, 0.1957], ["In", "3a", 0, 0, 0.3977], ["In", "3a", 0, 0, 0.5945], ["In", "3a", 0, 0, 0.7967], ["P", "3a", 0, 0, 0.0484], ["P", "3a", 0, 0, 0.2455], ["P", "3a", 0, 0, 0.4475], ["P", "3a", 0, 0, 0.8464], ["Se", "3a", 0, 0, 0.645]], "relaxed_in": "r²SCAN+rVV10", "starting_structure": "a calculated one, made by putting other elements into a structure from the Materials Project or the Crystallography Open Database and relaxing it with the learned potential PET-OMat"}, "ground_state": {"method": "r²SCAN+rVV10", "program": "our DFT code", "energy_above_hull_meV_per_atom": 11, "magnetic_order": "none"}, "notes_on_the_results": {"notes": ["The supercell has 70 atoms, and its images lie 11.1 Å apart. In that cell, at one mean-value k-point, away from Γ, VASP relaxed four starting distortions with PBEsol, in which none bound the electron, and then the likeliest of them with r²SCAN+rVV10. In r²SCAN+rVV10, at that k-point, the undistorted cell's lowest empty orbital is 60% on In, 26% on P, 7% on Se and 7% on Cd, counting only what lies within spheres about the atoms, which would miss much of it if it is s-like.", "No self-trapped electron was found. From the likeliest starting structure it spread too far to count as localised in both functionals, even when the forces that it exerts on the atoms were artificially increased. So the trapping energy is given as 0. A large polaron, wider than the cell, isn't ruled out.", "The remaining notes are on the crystal's structure and ground state.", "At its size, the gap in r²SCAN+rVV10 is typically 20 to 40% too narrow, by our tests, and can be under half the real one."]}, "run_times": {"this_property": ["Our DFT code, r²SCAN single point, 2 runs (10 atoms): 10 s (49 k-points) and 15 s (196 k-points) on 4 vCPUs.", "Our DFT code, r²SCAN single point with band energies, 2 runs (10 atoms, 121 k-points): 14 s (bands at 3 k-points) and 24 s (bands at 72 k-points) on 4 vCPUs (AMD EPYC).", "Our DFT code, r²SCAN DFPT Γ-point phonons, permittivity and Born charges with their ground state (10 atoms, 121 k-points, 484-point k-mesh for the density and further k-points of its own for the field's response): 2.1 min on 16 vCPUs (AMD EPYC).", "pydefect, finite-size charge corrections, 2 runs: 4 s each on 4 vCPUs (AMD EPYC)."]}}